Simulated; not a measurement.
{"formula": "BaMnCr2O8", "space_group": "P-3m1", "property": "magnetic ground state among collinear orders", "method": {"name": "r²SCAN+U (U = 1.7 eV on Mn and 1 eV on Cr)", "program": "dft", "known_error": "On oxides and halides with a U in our tests, it told rightly whether a magnet has a net moment or is an antiferromagnet in 158 of 184, missed measured ordered moments by 0.3 μB on average, and gave an order to 10 of 11 that really have none. Its competing phases and elements may have used one too. Put on one zero, their energies agreed within 0.13 meV per atom in nine of ten, but about one magnetic run in fifty ended in another state."}, "notes": ["The moments are spins alone, and a site's is that within a sphere whose radius is about 0.4 of its atom's shortest bond.", "In our tests on oxides of divalent Mn or Ni, the gap in r²SCAN with a U was mostly too narrow, by up to 1.8 eV."], "caution": "Some of these results are doubtful; see the notes after them.", "values": {"magnetic_order": "ferromagnetic", "kind_of_order_is_decided_in_this_method": false, "net_moment_μB_per_formula_unit": 5.0, "magnetisation_T": 0.31, "site_moments_μB": {"Mn": 4.09, "Cr": 0.15}, "list_of_orders": [{"order": "spins opposed in none of the Mn–Mn pairs at 5.49 Å and all at 7.30 Å", "energy_meV_per_magnetic_atom": 0.0}, {"order": "parallel spins", "energy_meV_per_magnetic_atom": 0}, {"order": "spins opposed in 1/3 of the Mn–Mn pairs at 5.49 Å and all at 7.30 Å", "energy_meV_per_magnetic_atom": 1.9}, {"order": "spins opposed in 2/3 of the Mn–Mn pairs at 5.49 Å and all at 7.30 Å", "energy_meV_per_magnetic_atom": 3.9}]}, "structure": {"cell": {"a": 5.486, "c": 7.303}, "sites": [["Ba", "1a", 0, 0, 0], ["Mn", "1b", 0, 0, 0.5], ["Cr", "2d", "1/3", "2/3", 0.2436], ["O", "2d", "1/3", "2/3", 0.0208], ["O", "6i", 0.1688, 0.8312, 0.3141]], "relaxed_in": "r²SCAN+U (U = 1.7 eV on Mn and 1 eV on Cr)", "starting_structure": "a calculated one from the Alexandria database"}, "ground_state": {"method": "r²SCAN+U", "program": "dft", "energy_above_hull_meV_per_atom": 48}, "notes_on_the_results": {"notes": ["By their coarse meshes of k-points, the list's energies can be several meV off.", "The magnetic order is undecided, since the lowest states are too close to rank with confidence. One of them has opposed spins and no net moment, and the values are for another. The pairs that O bridges at over 140° are Cr–O–Mn at 3.68 Å (158°).", "This is the lowest state found from five collinear starts. The list's distances and energies, per Mn, are from rougher runs with fewer k-points, on the structure relaxed from parallel spins. With the full k-points, and relaxed only where that promised a gain, the best other state lies within 0.1 meV per Mn of it. The gap depends on the order: in r²SCAN+U and on the same k-points, another state, with opposed spins and no net moment, has a gap that is 0.07 eV wider. The list leaves out further states, from +3.9 up."]}}